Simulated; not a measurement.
{"material": "amorphous Al₆₆Hf₂₅La₉ oxide", "family": "amorphous high-κ oxides", "design": {"base": "Al", "second": "La", "second_percent": 9, "third": "Hf", "third_percent": 25, "fourth": null, "fourth_percent": 0, "nitrogen": 0}, "nominal_atomic_percent": {"Al": 25.14, "Hf": 9.52, "La": 3.43, "O": 61.9}, "method": "The learned potential PET-MAD-S 1.6 cooled 6 melts of about 100 atoms (starting temperature 4000 to 4300 K) at 89 to 95 K/ps, with its pressure corrected to DFT's, to 45% of their starting temperature, and then to 300 K in a few ps. r²SCAN+rVV10 then relaxed each glass's atoms and volume at 0 K. Springs kept the hot anions from pairing. So fast a quench leaves more disorder than a real glass has, and the composition may really crystallise or unmix. VASP then calculated the cells in r²SCAN+rVV10 at one k-point, without spin. A cell counts as relaxed if no force is over 0.15 eV/Å. A learned potential proposes how the ions follow a strain or a field, and directions in which it slides are pinned. That can leave one cell's modulus a fifth too high. The moduli are Voigt's averages, an upper bound. Neighbours are counted within 1.32 times the cation's usual distance to its three nearest anions, and their means are over the cations. The mean bond length averages each kind of bond's median. The formation energy is from the elements' crystals and molecules, whose runs had their own cutoff and k-meshes, with no correction. ε∞ and the Born charges are plain r²SCAN's. The spectrum is VASP's r²SCAN+U, with a U of 3 eV on La's 4f shell, in Dudarev's form. It is of independent electrons on a 2×2×2 mesh, with the empty bands raised by HSE06's shift from r²SCAN+U's levels. Tauc's line is fitted where α is 30,000 to 200,000 per cm, and no gap is given where it ends well below the cells' lowest transitions. The index is at 633 nm, from ε∞ in a finite field, with that spectrum's dispersion.", "check_against_measurements": {"summary": "Against measurements on dense films and bulk glasses of oxides and oxynitrides, this method's mean error, and its root-mean-square error in a change, were: density 1% low and 5% (45 cases); Young's modulus 18% low and 21% (29 cases); index 1% high and 3% (34 cases); dielectric constant κ 3% low and 37% (76 cases); Tauc gap 13% low and 23% (31 cases, and 1 with no value). Over amorphous materials of all sorts, they were 1% high and 2% for 50 bond lengths, and 1% high and 13% for 53 coordination numbers. No formation energy or thermal conductivity was compared. Those cases had no U on La, so the Tauc gap and the index with it haven't been compared with measurements.", "properties": {"density": {"bar": "met", "least_change_taken_as_resolved": "12%"}, "Young's modulus": {"bar": "missed, with an error in a change of 21% (23% among films), against a bar of 11% and 64% for predicting no change", "least_change_taken_as_resolved": "26%"}, "refractive index": {"bar": "missed, with an error in a change of 4.1% among films, against a bar of 3.5% and 19% for predicting no change", "least_change_taken_as_resolved": "7%"}, "dielectric constant κ": {"bar": "missed, with an error in a change of 37% (45% among films), against a bar of 15% and 90% for predicting no change", "least_change_taken_as_resolved": "57%"}, "Tauc gap": {"bar": "missed, with an error in a change of 23%, against a bar of 9% and 39% for predicting no change", "least_change_taken_as_resolved": "26%"}, "mean bond length": {"bar": "missed, with an error in a change of 2.7% among films, against a bar of 2% and 22% for predicting no change", "least_change_taken_as_resolved": "4%"}, "mean coordination number": {"bar": "missed, with an error in a change of 13% (15% among films), against a bar of 10% and 69% for predicting no change", "least_change_taken_as_resolved": "17%"}}}, "density_g_per_cm3": {"mean": 5.354, "standard_error": 0.041, "cells": 6}, "youngs_modulus_gpa": {"mean": 131.124, "standard_error": 5.174, "cells": 6}, "refractive_index": {"mean": 1.831, "standard_error": 0.007, "cells": 4}, "static_dielectric_constant": {"mean": 13.053, "standard_error": 0.872, "cells": 4}, "tauc_gap_ev": {"mean": 5.86, "standard_error": 0.073, "cells": 4}, "mean_coordination": {"mean": 5.223, "standard_error": 0.049, "cells": 6}, "mean_bond_length_angstrom": {"mean": 1.984, "standard_error": 0.006, "cells": 6}, "formation_energy_ev_per_atom": {"mean": -3.404, "standard_error": 0.007, "cells": 6}, "reuss_lower_bound_on_youngs_modulus_gpa": 121.174, "neighbours": {"Al": {"O": {"number": 4.55, "median_distance_angstrom": 1.802}}, "Hf": {"O": {"number": 6.298, "median_distance_angstrom": 2.107}}, "La": {"O": {"number": 7.143, "median_distance_angstrom": 2.523}}, "O": {"Al": {"number": 1.847, "median_distance_angstrom": 1.802}, "Hf": {"number": 0.965, "median_distance_angstrom": 2.107}, "La": {"number": 0.403, "median_distance_angstrom": 2.523}}}, "spectrum": {"note": "Near and below the gap it includes the defect states that so fast a quench leaves.", "photon_energy_ev": [4.9, 5.4, 5.9, 6.4, 6.9, 7.4, 7.9, 8.4, 8.9], "epsilon_2": [0.0, 0.003, 0.051, 0.266, 0.759, 1.657, 2.482, 3.079, 3.365]}, "notes_on_the_results": {"remarks": ["HSE06's highest filled and lowest empty levels at Γ, which may be a defect's, lie 5.46, 5.67, 5.60, 5.35 eV apart in the cells. It puts the six levels on each side of the gap 1.15 eV further apart, on average, than r²SCAN+U does.", "Tauc's line is fitted to the cells' mean r²SCAN+U spectrum of independent electrons, raised by that much, where α is 30,000 to 200,000 cm⁻¹. α first reaches 10,000 cm⁻¹ at 6.00 eV and 100,000 cm⁻¹ at 6.85 eV.", "The cells' own indices are 1.813, 1.849, 1.831, 1.830, and those cells' mean density is 5.357 g/cm³."]}, "run_times": ["melt and quench on the learned potential PET-MAD-S 1.6 (with VASP's single points, to correct its pressure), 6 runs (97 to 102 atoms): 9,951 to 11,048 s each on 4 vCPUs (AMD EPYC).", "r²SCAN+rVV10 relaxation in VASP, 6 runs (97 to 102 atoms): 405 to 1,761 s each on 16 vCPUs (AMD EPYC).", "r²SCAN response to a field in VASP, 4 runs (97 to 102 atoms): 811 to 2,008 s each on 16 vCPUs (AMD EPYC, Intel Xeon).", "r²SCAN+rVV10 force constants in VASP, 4 runs (97 to 102 atoms): 764 to 1,188 s each on 16 vCPUs (AMD EPYC).", "r²SCAN+rVV10 elastic constants in VASP, 6 runs (97 to 102 atoms): 650 to 1,510 s each on 16 vCPUs (AMD EPYC, Intel Xeon).", "HSE06 levels in VASP, 4 runs (97 to 102 atoms): 213 to 300 s each on 16 vCPUs (AMD EPYC).", "r²SCAN+U levels in VASP, 4 runs (97 to 102 atoms): 152 to 210 s each on 4 vCPUs (AMD EPYC, Intel Xeon).", "r²SCAN+U optical spectrum in VASP, 4 runs (97 to 102 atoms): 657 to 785 s each on 16 vCPUs (AMD EPYC)."]}